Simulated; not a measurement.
{"formula": "Sc4CoZn", "space_group": "F-43m", "property": "electric field gradients and quadrupole couplings", "method": {"name": "r²SCAN", "program": "dft", "known_error": "In our tests on 74 crystals, none a known magnet or with a U, 83 quadrupole couplings lay typically 10% from the measured ones, but small ones can be far off, and in four salts with nearly degenerate d orbitals Fe's Mössbauer splittings were mostly 1.6 to 3 times too large."}, "notes": ["The gradients are for atoms at rest. Vzz is the tensor's principal value of largest size. A coupling is the size of eQVzz/h, for the isotope's tabulated quadrupole moment Q (Stone, IAEA, INDC(NDS)-0833, 2021). A site's number counts its element's sites in the structure's order.", "The gradients are those of the magnetic state, whose order, uneven filling of the orbitals or slight distortion can give a site a gradient or an asymmetry that the structure's symmetry forbids. Where it makes a site's atoms differ, the largest is given. An NQR line leaves out the hyperfine field of that order, which would split it.", "The remaining notes are on the crystal's structure and ground state.", "r²SCAN puts the magnetic metals Cr, Fe and Co too low in energy beside many of their compounds, so one that has been made can seem unstable, most of all where that element is among its competing phases."], "caution": "Some of these results are doubtful; see the notes after them.", "structure": {"cell": {"a": 12.304}, "sites": [["Sc", "16e", 0.1014, 0.1014, 0.1014], ["Sc", "24f", 0.3118, 0, 0], ["Sc", "24g", 0.559, 0.25, 0.25], ["Co", "16e", 0.8919, 0.8919, 0.8919], ["Zn", "16e", 0.3276, 0.3276, 0.3276]], "relaxed_in": "r²SCAN", "starting_structure": "a calculated one from the Alexandria database"}, "values": {"sites": {"Sc1": {"Vzz_1e21_V_per_m2": -0.78, "asymmetry": 0.01, "Vzz_axis": "along ⟨111⟩", "isotope": "45Sc", "quadrupole_coupling_size_MHz": 4.14, "highest_NQR_line_MHz": 0.886}, "Sc2": {"Vzz_1e21_V_per_m2": 0.61, "asymmetry": 0.7, "Vzz_axis": "along ⟨110⟩ (towards a neighbouring Zn)", "isotope": "45Sc", "quadrupole_coupling_size_MHz": 3.26, "highest_NQR_line_MHz": 0.663}, "Sc3": {"Vzz_1e21_V_per_m2": -3.07, "asymmetry": 0.05, "Vzz_axis": "along ⟨110⟩", "isotope": "45Sc", "quadrupole_coupling_size_MHz": 16.4, "highest_NQR_line_MHz": 3.5}, "Co": {"Vzz_1e21_V_per_m2": 7.01, "asymmetry": 0.02, "isotope": "59Co", "quadrupole_coupling_size_MHz": 71.2, "highest_NQR_line_MHz": 15.2}, "Zn": {"Vzz_1e21_V_per_m2": -0.39, "asymmetry": 0.06, "isotope": "67Zn", "quadrupole_coupling_size_MHz": 1.14, "highest_NQR_line_MHz": 0.341}}}, "ground_state": {"method": "r²SCAN", "program": "dft", "energy_above_hull_meV_per_atom": 28, "magnetic_order": "antiferromagnetic", "kind_of_order_is_decided_in_this_method": false}, "notes_on_the_results": {"notes": ["At Co and Zn, a coarser mesh of k-points may change the gradient by up to a quarter, or by 0.04 × 10²¹ V/m² where it is small.", "The remaining notes are on the crystal's structure and ground state.", "The magnetic order is undecided, since the lowest states are too close to rank with confidence. DFT often gives a metal weak moments that the real one lacks, so this one's may not be real."]}, "run_times": {"this_property": ["r²SCAN single point with electric field gradients, 2 runs (48 atoms, spin-polarised): 4.2 min (64 k-points) and 5.9 min (108 k-points) on 16 vCPUs (AMD EPYC)."]}}